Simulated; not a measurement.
{"formula": "MnWO4", "space_group": "P2/c", "property": "the optical frequencies, with the atoms that move in each", "method": {"name": "lattice dynamics at Γ, starting from the crystal as relaxed in SCAN", "program": "VASP 6.6.1", "run_in": "SCAN", "as_run": ["VASP calculated the vibrations at Γ from displacements in SCAN, for the relaxed crystal, in its magnetic order."], "in_general": "The harmonic frequencies at the zone centre of the primitive cell are calculated in the ground state's own method and magnetic order, for a metal or an insulator. They leave out the longitudinal shift, anharmonicity and the rest of the zone, so they can't show that a crystal is stable. Against 15 or more crystals' measurements, r²SCAN's and HSE06's highest frequency was typically 2 or 3% off, more if soft. Our DFT code gives the force constants, or VASP the forces on displaced atoms, from which our own scripts take them. The scripts impose the crystal's symmetry and the acoustic sum rule, and find the modes."}, "notes": ["VASP calculated the vibrations at Γ from displacements in SCAN, for the relaxed crystal, in its magnetic order."], "structure": {"cell": {"a": 4.763, "b": 5.736, "c": 4.965, "beta": 90.91}, "sites": [["Mn", "2e", 0, 0.1815, 0.25], ["W", "2f", 0.5, 0.682, 0.25], ["O", "4g", 0.2463, 0.124, 0.6022], ["O", "4g", 0.2864, 0.3958, 0.0577]], "relaxed_in": "SCAN", "starting_structure": "a measured one from the Crystallography Open Database"}, "values": {"lowest_optical_vibration_at_Γ_in_cm⁻¹": 90, "highest_vibration_at_Γ_without_the_longitudinal_shift_in_cm⁻¹": 853}, "notes_on_the_results": {"notes": ["Optical vibrations at Γ in cm⁻¹, each with the element that has the largest share of its kinetic energy: 90 (82% W), 131 (57% W), 154 (48% O), 164 (48% Mn), 176 (78% O), 176 (81% Mn), 184 (73% Mn), 201 (71% Mn), 213 (63% Mn), 245 (82% O), 268 (96% O), 269 (79% O), 286 (38% O), 291 (55% O), 304 (82% O), 312 (98% O), 340 (99% O), 342 (87% O), 370 (90% O), 401 (97% O), 420 (98% O), 442 (96% O), 475 (97% O), 499 (98% O), 539 (99% O), 545 (90% O), 655 (97% O), 659 (95% O), 693 (97% O), 756 (89% O), 771 (91% O), 840 (99% O), 853 (96% O). In a polar crystal these are the transverse frequencies.", "Each element's frequency in cm⁻¹, if one of its atoms moved in every primitive cell, all in step, with the other atoms held, as a root mean square over sites and directions: Mn 201, W 252 and O 504. The root mean square of all the frequencies at Γ, with the three acoustic ones as zero, is 432 cm⁻¹."]}, "run_times": {"this_calculation": ["VASP, SCAN forces in one displaced cell for Γ phonons, 20 runs (24 atoms, 75 k-points, spin-polarised): 20 to 43 min each on 16 vCPUs, summing to 11 h."]}}